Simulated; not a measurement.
{"material": "GaSe-type In₂SSe (Se–In–In–S from the bottom) on InSe, parallel", "series": ["One layer on InSe, parallel, on a common lattice: the upper layer changes", "GaSe-type In₂SSe (Se–In–In–S from the bottom) on one layer, parallel, on a common lattice: the lower layer changes"], "method": "Plane-wave PAW DFT in VASP, with static nuclei and a dipole correction, for a free-standing stack. It's relaxed in r²SCAN+rVV10 at 380 eV and 12×12 k-points, and again in each of rev-vdW-DF2, optB86b-vdW and LDA, on that method's own lattice. The layers are strained to one lattice, at which their tensions cancel, so there is no moiré. HSE06-D3(BJ) gives single points on the r²SCAN+rVV10 structures, at 350 eV and 6×6 k-points. Levels are generalised Kohn–Sham ones, on the mesh and the lines of symmetry, or for HSE06 on its mesh and at the main method's edges and valleys. Spin–orbit coupling is left out unless it's named, and starts with spin were tried in r²SCAN+rVV10. Each layer's type of structure is assumed, and it may never have been made in that form. The whole upper layer is shifted along the cell's long diagonal, and at each shift only its mean place in the plane is held. Each stacking keeps its symmetry, which in the hollows is threefold. Barriers and stresses are read from a Fourier series through those energies and slopes. Real bilayers switch by moving their walls, so the barrier gives no coercive field. The FFT grids are set by hand, so that compared runs share them, and VASP warns wherever one is under its accurate size.", "definitions": "In the eclipsed stacking the facing anions lie over each other, and the hollow ones are a third and two thirds of the cell's long diagonal from it. A stacking's letters are its planes' sites from the bottom, with capitals for the anions and a space between layers. Two layers are parallel if the sites run the same way from the first plane of each to its second. The binding energy is against the layers alone on the same lattice, per area of one interface, and a spacing is between the facing planes of atoms. The potential's step is the electrostatic potential in the vacuum above less that below, and so is positive where the dipole points up. An electron's vacuum level is that much higher below than above. The polarisation is the dipole per area, which is ε₀ times the step. The moved electrons are those that cross the middle of a gap as the layers are put together.", "known_errors": ["Against measurements, r²SCAN+rVV10's mean absolute error, as a share of their mean, is 16% for the steps of BN's and four dichalcogenides' parallel stacks of 2 to 6 layers (chiefly Wang et al., arXiv:2108.07659, and Cao et al., arXiv:2407.20303; 14 values, mostly too low; 18% in changes between like cases, with 13 of 16 the right way; mark met); 2.8% for a BN bilayer's steps up to 1.7 GPa (arXiv:2609.30491; 5 values, mostly too high; 13% in changes between like cases, with 10 of 10 the right way; mark met); 6% for the splittings at K between the layers of WSe₂ (2 values; 36% in changes between like cases, with 1 of 1 the right way; mark met); 7% for bilayers' shear modes (10 values, mostly too low; 29% in changes between like cases, with 4 of 4 the right way; mark met); 6% for their breathing modes (7 values, mostly too low; 48% in changes between like cases, with 5 of 5 the right way; mark met); 51% for a shear wall's width in WS₂ (Weston et al., arXiv:1911.12664, who don't define it; 1 value, too high; mark missed); 0.3% for hexagonal layers' lattice constants, against their bulk crystals' (11 values, mostly too high; 2.2% in changes between like cases, with 53 of 53 the right way; mark met); 1.6% for the distances between layers' middles, against their bulk crystals' (13 values, mostly too high; 3.4% in changes between like cases, with 67 of 67 the right way; mark met). The marks are our own, and were set beforehand.", "Barriers and binding energies weren't checked against measurements. In an early sample of these bilayers, the bridge's energy differs from the RPA's by 6% (40 cases, and 30% at worst) in r²SCAN+rVV10, and by 77% (40 cases, mostly above, and 124% at worst) in HSE06-D3(BJ). Neither the RPA nor HSE06-D3(BJ) has its own spacings, on which that energy depends steeply.", "The LDA has no long-range dispersion. Its binding energies in an early sample of bilayers differ from r²SCAN+rVV10's by 34% (144 cases, mostly below, and 50% at worst).", "In an early sample, Quantum ESPRESSO differs from VASP by 7% (47 cases, mostly below, and at worst −9.9 against +1.9 mV) in the step, and 11% (56 cases, mostly below, and 18% at worst) in the bridge's energy. Each such percentage is the sum of the differences' sizes over the sum of the values'. A later case can differ by more than the sample's worst.", "A Janus layer's own step differs between the codes through Quantum ESPRESSO's potentials, which were made for PBE. In one MoSSe layer its step is 11% under VASP's with PseudoDojo's and 5% over with SG15's, while harder potentials move VASP's by under 2%.", "Band edges and gaps weren't checked against measurements. These methods' gaps, HSE06's included, are usually under a free layer's quasiparticle gap."], "layers_from_the_bottom": [{"layer": "InSe", "structure": "of GaSe's type", "r²SCAN+rVV10": {"own_lattice_constant_A": 4.005, "strain_percent": -0.97, "size_of_its_own_step_V": 0.0}}, {"layer": "GaSe-type In₂SSe (Se–In–In–S from the bottom)", "structure": "of GaSe's type", "r²SCAN+rVV10": {"own_lattice_constant_A": 3.93, "strain_percent": 0.93, "size_of_its_own_step_V": 0.169}}], "symmetry": "The two hollow stackings aren't related by symmetry, so they can differ in energy, and their dipoles needn't be opposite.", "lattice_constant_A": {"r²SCAN+rVV10": 3.966, "rev-vdW-DF2": 3.995, "optB86b-vdW": 3.982, "LDA": 3.913}, "binding_energy_in_the_lower_hollow_meV_per_A2": {"r²SCAN+rVV10": 14.84, "LDA": 10.23}, "stackings": {"first hollow": {"sites": "AbbA BccB", "spacing_A": {"r²SCAN+rVV10": 3.143, "rev-vdW-DF2": 3.029, "optB86b-vdW": 3.03, "LDA": 2.891}, "potential's_step_mV": {"r²SCAN+rVV10": -179.3, "rev-vdW-DF2": -244.8, "optB86b-vdW": -245.1, "LDA": -221.1, "HSE06-D3(BJ)": -185.7}, "upward_force_left_on_the_upper_layer_eV_per_A_per_cell": {"HSE06-D3(BJ)": -0.097}, "electrons_moved_up_1e12_per_cm2": {"r²SCAN+rVV10": [0.47]}, "shear_mode_of_rigid_layers_per_cm": {"r²SCAN+rVV10": 12.8, "optB86b-vdW": 13.2, "LDA": 14.2}, "breathing_mode_of_rigid_layers_per_cm": {"r²SCAN+rVV10": 23.4, "rev-vdW-DF2": 23.8, "optB86b-vdW": 23.9, "LDA": 25.3}, "gap_eV": {"r²SCAN+rVV10": 1.572, "rev-vdW-DF2": 0.998, "rev-vdW-DF2 with spin–orbit coupling": 0.974, "optB86b-vdW": 1.074, "LDA": 1.103, "HSE06": 1.936}, "valence_and_conduction_edges_against_the_vacuum_above_eV": {"r²SCAN+rVV10": [-6.181, -4.609], "rev-vdW-DF2": [-6.127, -5.129], "rev-vdW-DF2 with spin–orbit coupling": [-6.1, -5.126], "optB86b-vdW": [-6.104, -5.03], "LDA": [-6.046, -4.943], "HSE06": [-6.415, -4.479]}, "their_places": {"r²SCAN+rVV10": ["0.19 of the way from Γ to K, with 49% and 51% on the layers from the bottom", "Γ, with 33% and 67% on the layers from the bottom"], "rev-vdW-DF2 with spin–orbit coupling": ["0.19 of the way from Γ to K, with 48% and 52% on the layers from the bottom", "Γ, with 40% and 60% on the layers from the bottom"], "HSE06": ["0.19 of the way from Γ to K, with 50% and 50% on the layers from the bottom", "Γ, with 34% and 66% on the layers from the bottom"]}}, "second hollow": {"sites": "AbbA CaaC", "energy_over_the_first_hollow_meV_per_cell": {"r²SCAN+rVV10": -0.26, "rev-vdW-DF2": -0.42, "optB86b-vdW": -0.39, "LDA": -0.51, "HSE06-D3(BJ)": -0.39}, "spacing_A": {"r²SCAN+rVV10": 3.142, "rev-vdW-DF2": 3.027, "optB86b-vdW": 3.028, "LDA": 2.889}, "potential's_step_mV": {"r²SCAN+rVV10": -170.2, "rev-vdW-DF2": -217.2, "optB86b-vdW": -217.6, "LDA": -183.9, "HSE06-D3(BJ)": -178.9}, "upward_force_left_on_the_upper_layer_eV_per_A_per_cell": {"HSE06-D3(BJ)": -0.097}, "electrons_moved_up_1e12_per_cm2": {"r²SCAN+rVV10": [-0.24]}, "shear_mode_of_rigid_layers_per_cm": {"r²SCAN+rVV10": 12.8, "optB86b-vdW": 13.2, "LDA": 14.3}, "breathing_mode_of_rigid_layers_per_cm": {"r²SCAN+rVV10": 23.4, "rev-vdW-DF2": 23.9, "optB86b-vdW": 24.0, "LDA": 25.4}, "gap_eV": {"r²SCAN+rVV10": 1.578, "rev-vdW-DF2": 1.003, "rev-vdW-DF2 with spin–orbit coupling": 0.983, "optB86b-vdW": 1.08, "LDA": 1.11, "HSE06": 1.94}, "valence_and_conduction_edges_against_the_vacuum_above_eV": {"r²SCAN+rVV10": [-6.176, -4.599], "rev-vdW-DF2": [-6.113, -5.11], "rev-vdW-DF2 with spin–orbit coupling": [-6.089, -5.106], "optB86b-vdW": [-6.09, -5.011], "LDA": [-6.027, -4.918], "HSE06": [-6.411, -4.47]}, "their_places": {"r²SCAN+rVV10": ["0.19 of the way from Γ to K, with 49% and 51% on the layers from the bottom", "Γ, with 35% and 65% on the layers from the bottom"], "rev-vdW-DF2 with spin–orbit coupling": ["0.19 of the way from Γ to K, with 49% and 51% on the layers from the bottom", "Γ, with 42% and 58% on the layers from the bottom"], "HSE06": ["0.19 of the way from Γ to K, with 50% and 50% on the layers from the bottom", "Γ, with 35% and 65% on the layers from the bottom"]}}, "bridge": {"sites": "midway between the hollows", "energy_over_the_first_hollow_meV_per_cell": {"r²SCAN+rVV10": 17.53, "LDA": 19.5, "HSE06-D3(BJ)": 27.1}, "spacing_A": {"r²SCAN+rVV10": 3.272, "LDA": 3.041}, "potential's_step_mV": {"r²SCAN+rVV10": -174.8, "LDA": -202.9, "HSE06-D3(BJ)": -182.4}, "upward_force_left_on_the_upper_layer_eV_per_A_per_cell": {"HSE06-D3(BJ)": -0.094}}, "eclipsed": {"sites": "AbbA AbbA", "energy_over_the_first_hollow_meV_per_cell": {"r²SCAN+rVV10": 81.85, "LDA": 77.24, "HSE06-D3(BJ)": 131.89}, "spacing_A": {"r²SCAN+rVV10": 3.871, "rev-vdW-DF2": 3.759, "optB86b-vdW": 3.753, "LDA": 3.692}, "potential's_step_mV": {"r²SCAN+rVV10": -174.2, "rev-vdW-DF2": -232.5, "optB86b-vdW": -232.0, "LDA": -200.8, "HSE06-D3(BJ)": -181.9}, "upward_force_left_on_the_upper_layer_eV_per_A_per_cell": {"HSE06-D3(BJ)": -0.082}}}, "sliding_between_the_hollows": {"change_in_the_step_from_the_first_to_the_second_mV": {"r²SCAN+rVV10": 9.1, "rev-vdW-DF2": 27.6, "optB86b-vdW": 27.5, "LDA": 37.2, "HSE06-D3(BJ)": 6.9}, "half_the_change_in_polarisation_pC_per_m": {"r²SCAN+rVV10": 0.04, "rev-vdW-DF2": 0.122, "optB86b-vdW": 0.122, "LDA": 0.165, "HSE06-D3(BJ)": 0.03}, "methods_agree_on_that_change's_sign": "yes", "methods_agree_on_the_lower_hollow": "too small to tell in some", "barrier_from_the_lower_hollow_meV_per_cell": {"r²SCAN+rVV10": 17.79, "LDA": 20.01}, "barrier_from_the_lower_hollow_meV_per_A2": {"r²SCAN+rVV10": 1.306, "LDA": 1.509}, "barrier_from_the_higher_hollow_meV_per_cell": {"r²SCAN+rVV10": 17.53, "LDA": 19.5}, "largest_shear_stress_out_of_the_lower_hollow_MPa": {"r²SCAN+rVV10": 287.0, "LDA": 342.0}}, "r²SCAN+rVV10_along_the_long_diagonal": {"shift_from_the_eclipsed_stacking_A": [0.0, 1.145, 2.29, 2.862, 3.435, 4.007, 4.58, 5.725], "energy_meV_per_cell": [81.85, 52.08, 0.0, 9.97, 17.53, 9.81, -0.26, 52.05], "spacing_A": [3.871, 3.558, 3.143, 3.214, 3.272, 3.212, 3.142, 3.558], "potential's_step_mV": [-174.2, -174.8, -179.3, -177.1, -174.8, -172.9, -170.2, -175.3]}, "r²SCAN+rVV10_structure_in_the_second_hollow": {"cell_A": [[3.435, -1.9832, 0.0], [3.435, 1.9832, 0.0], [0.0, 0.0, 28.0]], "fractional_positions": {"Se": "0.0000 0.0000 0.2546; 0.0000 0.0000 0.4470; 0.6667 0.6667 0.5592", "In": "0.3333 0.3333 0.3011; 0.3333 0.3333 0.4006; 0.0000 0.0000 0.6057; 0.0000 0.0000 0.7054", "S": "0.6667 0.6667 0.7454"}}, "run_times": ["r²SCAN+rVV10 relaxation in VASP, 8 runs (4 atoms): 128 to 451 s each on 8 vCPUs (AMD EPYC, Intel Xeon).", "r²SCAN+rVV10 relaxation in VASP, 7 runs (4 to 8 atoms): 197 to 929 s each on 16 vCPUs (AMD EPYC, Intel Xeon).", "r²SCAN+rVV10 relaxation in VASP, 6 runs (8 atoms): 571 to 1,046 s each on 32 vCPUs (AMD EPYC).", "r²SCAN+rVV10 single point and bands in VASP, 2 runs (8 atoms): 335 to 345 s each on 32 vCPUs (AMD EPYC).", "r²SCAN+rVV10 single points in VASP, 2 runs (8 atoms): 876 to 1,238 s each on 16 vCPUs (AMD EPYC).", "rev-vdW-DF2 relaxation in VASP, 13 runs (4 to 8 atoms): 41 to 350 s each on 8 vCPUs (AMD EPYC, Intel Xeon).", "rev-vdW-DF2 relaxation in VASP, 5 runs (8 atoms): 177 to 785 s each on 16 vCPUs (AMD EPYC, Intel Xeon).", "rev-vdW-DF2 single point and bands in VASP, 2 runs (8 atoms): 256 to 276 s each on 16 vCPUs (AMD EPYC).", "rev-vdW-DF2 single point and bands with spin–orbit coupling in VASP, 2 runs (8 atoms): 552 to 588 s each on 32 vCPUs (AMD EPYC).", "rev-vdW-DF2 single points in VASP, 2 runs (8 atoms): 538 to 615 s each on 8 vCPUs (AMD EPYC, Intel Xeon).", "optB86b-vdW relaxation in VASP, 13 runs (4 to 8 atoms): 50 to 364 s each on 8 vCPUs (AMD EPYC, Intel Xeon).", "optB86b-vdW relaxation in VASP, 5 runs (8 atoms): 296 to 416 s each on 16 vCPUs (AMD EPYC, Intel Xeon).", "optB86b-vdW single point and bands in VASP, 2 runs (8 atoms): 115 to 234 s each on 16 vCPUs (AMD EPYC, Intel Xeon).", "optB86b-vdW single points in VASP, 2 runs (8 atoms): 625 to 859 s each on 8 vCPUs (AMD EPYC, Intel Xeon).", "LDA relaxation in VASP, 13 runs (4 to 8 atoms): 33 to 317 s each on 8 vCPUs (AMD EPYC, Intel Xeon).", "LDA relaxation in VASP, 5 runs (8 atoms): 300 to 494 s each on 16 vCPUs (AMD EPYC, Intel Xeon).", "LDA single point and bands in VASP, 2 runs (8 atoms): 105 to 228 s each on 16 vCPUs (AMD EPYC).", "LDA single points in VASP, 2 runs (8 atoms): 665 to 685 s each on 8 vCPUs (AMD EPYC).", "HSE06-D3(BJ) single point in VASP, 4 runs (8 atoms): 794 to 1,355 s each on 32 vCPUs (AMD EPYC, Intel Xeon).", "r²SCAN+rVV10 single points with spin in VASP, 2 runs (8 atoms): 738 to 1,039 s each on 16 vCPUs (AMD EPYC).", "r²SCAN+rVV10 single points of the layers, together and alone, in VASP, 2 runs (8 atoms): 253 to 506 s each on 16 vCPUs (AMD EPYC)."]}